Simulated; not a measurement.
{"formula": "GdSbBr6", "space_group": "C2", "property": "electric field gradients and quadrupole couplings", "method": {"name": "r²SCAN+rVV10", "program": "dft", "known_error": "In our tests on 74 crystals, none a known magnet or with a U, 83 quadrupole couplings lay typically 10% from the measured ones, but small ones can be far off, and in four salts with nearly degenerate d orbitals Fe's Mössbauer splittings were mostly 1.6 to 3 times too large."}, "notes": ["The gradients are for atoms at rest. Vzz is the tensor's principal value of largest size. A coupling is the size of eQVzz/h, for the isotope's tabulated quadrupole moment Q (Stone, IAEA, INDC(NDS)-0833, 2021). A site's number counts its element's sites in the structure's order.", "Spin–orbit coupling is left out, which can move the gradients at and beside Gd and Sb. In our tests it moved some heavy elements' by next to nothing, and Bi's in Bi₂Se₃ by over half.", "The gradient at Gd is less sure than the known error says: in our tests on three metals, Gd's was 0.4 to 1.6 times the measured one.", "The gradients are those of the magnetic state, whose order, uneven filling of the orbitals or slight distortion can give a site a gradient or an asymmetry that the structure's symmetry forbids. Where it makes a site's atoms differ, the largest is given. An NQR line leaves out the hyperfine field of that order, which would split it.", "The remaining notes are on the crystal's structure and ground state.", "The gap of a halide in r²SCAN+rVV10 is typically 25 to 35% too narrow, by our tests.", "With spin–orbit coupling a gap in r²SCAN+rVV10 is usually too narrow, so it needn't be nearer the real one than the gap without.", "r²SCAN+rVV10 can choose the wrong magnetic order, or give one to a crystal that really has none."], "caution": "The crystal's structure or ground state is in some doubt; see the notes after the results.", "structure": {"cell": {"a": 7.097, "b": 12.269, "c": 6.752, "beta": 110.35}, "sites": [["Gd", "2a", 0, 0, 0], ["Sb", "2a", 0, 0.3328, 0], ["Br", "4c", 0.2366, 0.1672, 0.2562], ["Br", "4c", 0.2444, 0.3376, 0.7501], ["Br", "4c", 0.2471, 0.9944, 0.7495]], "relaxed_in": "r²SCAN+rVV10", "starting_structure": "a calculated one from the Open Quantum Materials Database"}, "values": {"sites": {"Gd": {"Vzz_1e21_V_per_m2": 2.37, "asymmetry": 0.2, "isotope": "155Gd", "quadrupole_coupling_size_MHz": 72.9, "highest_NQR_line_MHz": 36.7}, "Sb": {"Vzz_1e21_V_per_m2": -0.44, "asymmetry": 0.46, "isotope": "121Sb", "quadrupole_coupling_size_MHz": 5.84, "highest_NQR_line_MHz": 1.69}, "Br1": {"Vzz_1e21_V_per_m2": 21.4, "asymmetry": 0.67, "Vzz_axis": "towards a neighbouring Sb", "isotope": "79Br", "quadrupole_coupling_size_MHz": 159, "highest_NQR_line_MHz": 85.5}, "Br2": {"Vzz_1e21_V_per_m2": 21.4, "asymmetry": 0.66, "Vzz_axis": "towards a neighbouring Sb", "isotope": "79Br", "quadrupole_coupling_size_MHz": 160, "highest_NQR_line_MHz": 85.7}, "Br3": {"Vzz_1e21_V_per_m2": 21.2, "asymmetry": 0.67, "Vzz_axis": "towards a neighbouring Sb", "isotope": "79Br", "quadrupole_coupling_size_MHz": 159, "highest_NQR_line_MHz": 85.0}}}, "ground_state": {"method": "r²SCAN+rVV10", "program": "dft", "energy_above_hull_meV_per_atom": 23, "magnetic_order": "ferromagnetic", "kind_of_order_is_decided_in_this_method": false}, "notes_on_the_results": {"notes": ["By Löwdin's projections, Br1's p orbital along the axis of Vzz holds 1.64 electrons, and the two across it 1.85 each on average; Br2's p orbital along the axis of Vzz holds 1.64 electrons, and the two across it 1.85 each on average; Br3's p orbital along the axis of Vzz holds 1.64 electrons, and the two across it 1.85 each on average. These counts move charge from anions to cations, so they compare only between sites with like neighbours, and to about 0.03 electron. In our tests such counts followed large changes of a gradient, but not always those of about 10%.", "The remaining notes are on the crystal's structure and ground state.", "The magnetic order is undecided, since the lowest states are too close to rank with confidence."]}, "run_times": {"this_property": ["r²SCAN+rVV10 single point with electric field gradients (8 atoms, 160 k-points, spin-polarised): 42 s on 16 vCPUs (Intel Xeon).", "r²SCAN+rVV10 single point (8 atoms, 160 k-points, spin-polarised): 53 s on 16 vCPUs (Intel Xeon).", "Together these used 25 vCPU-minutes."]}}